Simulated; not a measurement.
{"formula": "Zn2SiO4", "space_group": "I-42d", "property": "core-level binding energy in X-ray photoemission", "of": {"line": "Zn 2p3/2"}, "method": {"name": "HSE06 without the valence electrons' spin–orbit coupling, with a core electron taken out of one atom in a supercell of 56 atoms, and the valence electrons relaxed (ΔSCF)", "program": "dft", "known_error": "In our tests without moments, this calculation in HSE06 put 15 measured lines of elements past Ti too low by 0.4 to 2.8 eV, so only differences between one element's crystals should be set against measurements."}, "notes": ["The hole leaves the supercell charged. The DFT code adds 0.75 eV for its periodic images, with the electrons' permittivity of 3.2 that it gives in r²SCAN.", "Counted from the valence band's top, an energy tells as much of that top as of the atom's charge, and a spectrum that is counted from the Fermi level would lie higher.", "The energies are the calculation's own, with no measured line to set their scale. In the supercell, the DFT code's search for a lower state of the electrons was off. Satellites, vibrations and surfaces are left out.", "The remaining notes are on the crystal's structure and ground state.", "The measured crystal that matches it was made under high pressure, and may be only metastable at normal pressure.", "A real form can lie above another if it is made at high pressure or temperature. DFT can also misrank two forms, as r²SCAN puts rutile above anatase, and hcp Co above bcc.", "The gap in r²SCAN is typically 20 to 30% too narrow, by our tests."], "caution": "The crystal's structure or ground state is in some doubt; see the notes after the results.", "structure": {"cell": {"a": 7.013, "c": 6.442}, "sites": [["Zn", "8d", 0.3438, 0.25, 0.125], ["Si", "4a", 0, 0, 0], ["O", "16e", 0.0151, 0.693, 0.3921]], "relaxed_in": "r²SCAN", "starting_structure": "a measured one from the Crystallography Open Database"}, "values": {"binding_energy_from_the_valence_band_top_eV": 1016.3, "counted_from": "the valence band's top"}, "ground_state": {"method": "r²SCAN", "program": "dft", "energy_above_hull_meV_per_atom": 15, "magnetic_order": "none"}, "notes_on_the_results": {"notes": ["The same calculation in plain r²SCAN gives 1022.47 eV. Part of that difference is the core's own, and alike in all of the element's crystals.", "The remaining notes are on the crystal's structure and ground state.", "The crystal lies 15 meV per atom above another structure of this formula, a measured one (COD 9007627) in space group R-3."]}, "run_times": {"this_property": ["HSE06 single point (14 atoms, 32 k-points): 13 s on 16 vCPUs (AMD EPYC).", "r²SCAN DFPT permittivity and Born charges with their ground state (14 atoms, 4×4×4 k-mesh, 4×4×4 k-mesh for the field's response in a reduced basis): 62 s on 16 vCPUs (Intel Xeon).", "pydefect, image-charge correction: 2 s on 4 vCPUs (AMD EPYC).", "HSE06 ΔSCF core-level binding energy from a ground state and a spin-polarised core-hole run (56 atoms, 2×2×2 k-mesh): 12 min on 16 vCPUs (AMD EPYC).", "r²SCAN single point (14 atoms, 32 k-points): 2 s on 4 vCPUs (AMD EPYC).", "r²SCAN ΔSCF core-level binding energy from a ground state and a spin-polarised core-hole run (56 atoms, 2×2×2 k-mesh): 25 s on 16 vCPUs (AMD EPYC).", "Together these used 3.7 vCPU-hours."]}}